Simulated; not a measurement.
{"material": "amorphous Si₅₈B₃₃Ti₉ oxide", "nominal_atomic_percent": {"B": 11.64, "O": 64.73, "Si": 20.46, "Ti": 3.17}, "how_its_cells_were_made": "The learned potential PET-MAD-S 1.6 cooled 6 melts of about 102 atoms (starting temperature 4200 to 4500 K) at 110 to 120 K/ps, with its pressure corrected to DFT's, to 45% of their starting temperature, and then to 300 K in a few ps. VASP, in r²SCAN+rVV10 without spin, then relaxed each glass's atoms and volume at 0 K. Springs kept the hot anions from pairing. So fast a quench leaves more disorder than a real glass has, and the composition may really crystallise or unmix.", "cell": "Number 5 of 6. One cell's values scatter about the glass's.", "atoms_in_the_cell": {"B": 12, "O": 66, "Si": 21, "Ti": 3}, "structure": {"method": "A learned potential's quench, last relaxed in r²SCAN+rVV10 by our DFT code.", "cubic_cell_side_angstrom": 11.268, "positions_angstrom": {"B": [[8.09, 9.95, 1.91], [3.69, 5.57, 5.29], [1.93, 4.08, 6.3], [9.85, 4.26, 9.27], [8.95, 2.56, 7.97], [5.67, 4.02, 4.61], [3.32, 1.56, 10.16], [10.44, 9.47, 5.49], [8.88, 0.12, 8.61], [9.63, 5.61, 3.38], [0.45, 5.23, 7.92], [11.03, 9.93, 7.98]], "O": [[0.95, 10.55, 0.11], [6.0, 10.84, 0.08], [4.78, 10.96, 7.04], [3.59, 9.53, 5.14], [5.78, 3.06, 3.63], [2.49, 8.35, 10.3], [6.25, 5.72, 11.02], [5.09, 0.98, 2.14], [11.04, 4.64, 0.43], [0.16, 3.2, 2.63], [1.55, 7.98, 5.33], [3.7, 5.33, 10.84], [3.23, 0.99, 8.9], [9.66, 8.37, 5.56], [8.42, 3.49, 7.11], [8.0, 10.83, 9.49], [9.93, 0.7, 0.07], [8.16, 0.04, 1.84], [0.01, 9.65, 6.62], [3.09, 8.23, 7.73], [6.7, 4.38, 5.41], [1.32, 0.82, 4.44], [9.33, 6.73, 0.56], [8.8, 6.61, 3.79], [4.39, 9.91, 9.32], [9.0, 2.51, 1.85], [7.94, 7.63, 9.83], [3.62, 0.79, 11.25], [4.81, 7.35, 9.61], [3.99, 9.94, 1.48], [11.24, 0.26, 2.29], [5.48, 8.48, 3.11], [0.61, 7.3, 0.6], [8.53, 6.07, 6.31], [7.09, 8.06, 5.19], [4.53, 7.37, 1.0], [2.91, 8.13, 3.0], [10.51, 10.37, 4.5], [7.53, 1.64, 11.06], [9.34, 4.31, 3.76], [3.15, 2.45, 3.22], [10.06, 10.76, 8.34], [0.77, 6.52, 7.62], [6.73, 5.34, 7.99], [4.64, 3.41, 1.25], [10.21, 8.82, 10.48], [0.8, 2.02, 0.42], [10.84, 5.13, 8.96], [3.95, 6.88, 5.03], [5.77, 0.91, 9.14], [5.99, 10.46, 4.77], [0.92, 4.14, 7.24], [0.69, 9.26, 8.7], [3.17, 2.9, 10.29], [10.71, 5.93, 2.62], [8.73, 4.74, 9.87], [3.87, 0.89, 5.04], [2.21, 2.89, 5.7], [7.89, 9.44, 3.16], [10.05, 1.69, 4.18], [4.44, 4.58, 4.76], [2.6, 5.25, 6.04], [9.88, 2.93, 8.9], [2.16, 4.1, 1.2], [8.56, 1.25, 7.91], [8.18, 9.12, 0.83]], "Si": [[6.83, 0.41, 10.24], [11.11, 0.48, 3.88], [3.68, 8.46, 9.24], [2.99, 8.12, 4.62], [6.6, 9.13, 4.07], [0.15, 0.54, 0.7], [7.57, 4.8, 6.7], [9.91, 2.93, 3.13], [8.65, 1.25, 0.9], [4.66, 2.49, 2.59], [3.45, 3.91, 0.27], [8.51, 7.28, 5.22], [4.22, 8.47, 2.11], [2.61, 1.79, 4.6], [4.81, 6.47, 10.98], [0.69, 3.48, 1.13], [4.52, 0.05, 8.56], [4.67, 0.01, 0.92], [10.79, 6.18, 1.01], [8.9, 8.11, 11.06], [4.56, 10.77, 5.47]], "Ti": [[0.76, 8.82, 10.76], [7.38, 5.9, 9.63], [1.4, 8.1, 7.16]]}}, "density": {"method": "The volume that VASP's r²SCAN+rVV10 gave after the learned potential's quench.", "known_error": "It was 4% from the measured density (root mean square) in 45 oxide glasses and dense films.", "g_per_cm3": 2.23}, "thermal_conductivity": {"method": "Calculated by the harmonic theory of Allen and Feldman, in r²SCAN+rVV10 without spin, by our plane-wave PAW DFT code. That relaxed the cell's atoms again at its volume, to 0.003 eV/Å, and found its force constants by perturbation theory, at 500 eV and Γ. They were interpolated to 4×4×4 wavevectors, with the long-ranged forces of the Born charges. A mode's diffusivity sums its couplings to the others by the heat flux, and we gave that sum's delta function a Gaussian's standard deviation of 1.6 meV, which is four spacings of the lower half of the modes. The modes have Bose–Einstein statistics, and the structure is frozen at every temperature. Anharmonicity, the long free paths of sound waves, any electrons' heat and a film's interfaces are left out.", "known_error": "It usually reads low, and it failed its check on films. For about 55 bulk oxide glasses at room temperature, it gave a median 0.8 of the measured value, and 0.65 to 1.1 for eight in ten. About a quarter of those were measured as diffusivities, which we multiplied by our own heat capacities. For 19 oxide and nitride films the median was 0.8 too, but that range was 0.5 to 1.6, and it predicted the changes between one laboratory's films no better than assuming none. In–Zn and In–Ga–Zn oxides read 0.45 to 0.75, and no oxide of Hf or Zr could be checked. Other temperatures are nearly unchecked, and the cold values can be much lower still, as Si₃N₄'s was at 100 K.", "cautions": ["Some of these results are doubtful; see the notes after them."], "at_300_k_w_per_m_k": 0.828, "along_x_y_and_z_at_300_k_w_per_m_k": [0.687, 1.03, 0.768], "by_temperature_w_per_m_k": {"100 K": 0.423, "150 K": 0.577, "200 K": 0.686, "250 K": 0.766, "300 K": 0.828, "400 K": 0.916, "500 K": 0.974, "600 K": 1.01}, "notes_on_the_results": {"cautions": ["In this cell, some interpolated modes away from Γ are imaginary, and are left out."]}}, "dielectric_response": {"method": "Perturbation theory in r²SCAN+rVV10 by our DFT code, on a shifted 2×2×2 mesh, with the ions' part from the harmonic modes at Γ. One soft mode can dominate that part in a cell.", "known_error": "These weren't themselves checked against measurements. In 356 oxide cells both constants were a median 2% above those of a method in VASP, whose static constant erred by about 25% against measured oxides. That one was 1.6 to 1.8 times too high for five of nine films with much La or Zr, and only 0.4 to 0.6 of the four highest measured constants, those of Nb₂O₅, SrTa₂O₆, LaLuO₃ and a bismuth borate.", "electronic_dielectric_constant": 2.31, "static_dielectric_constant": 4.25, "mean_born_charges_e": {"B": 2.38, "O": -1.66, "Si": 3.33, "Ti": 3.75}}, "run_times": ["r²SCAN+rVV10 relaxation, perturbation theory with a field and Allen–Feldman sums in our DFT code (102 atoms): 403 s on 16 vCPUs (AMD EPYC)."]}